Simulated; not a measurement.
{"formula": "CaCuSn2", "space_group": "Cmcm", "property": "relaxed structure and formation energy", "method": {"name": "r²SCAN", "program": "dft", "known_error": "On alloys and other crystals with few anions or none in our tests, it missed measured formation enthalpies by 0.05 eV per atom and volumes by 1.5% on average. Its competing phases and elements may have used any of our builds. Put on one zero, their energies agreed within 0.13 meV per atom in nine of ten, but about one magnetic run in fifty ended in another state."}, "notes": ["A learned potential took the relaxation's first steps, and DFT finished it. No distortion of lower symmetry was looked for, except any that an order of spins or orbitals brings, so the crystal may be unstable against one.", "The values with spin–orbit coupling rest on a further run, with no atom moved. All the others leave it out.", "The hull is built from a list of measured and predicted phases of these elements, in the same method. Most of those were relaxed by a learned potential and then loosely by DFT, which in a few left the potential's cell as it was.", "In our tests the cohesive energies of 22 transition metals missed by 0.4 eV per atom on average, and a compound carries its elements' errors in proportion.", "The states at the Fermi level are averaged over about 0.1 eV.", "A label such as Sn1 counts that element's sites, in the structure's order.", "The formation energy is relative to fcc Ca, fcc Cu and grey Sn.", "Our list of phases has no other structure of this formula, so none was compared.", "r²SCAN puts grey tin, the reference for Sn, about 0.1 eV per atom too far below white tin, the metal (against the real difference in Mehl et al., arXiv:2010.07168). So a metal's formation energy can be about 0.1 eV too high for each Sn atom, as our fit to measured intermetallics also finds, with a wide scatter. That changes its energy above the hull only where elemental Sn is a competing phase."], "structure": {"cell": {"a": 4.463, "b": 19.373, "c": 4.434}, "sites": [["Ca", "4c", 0, 0.108, 0.25], ["Cu", "4c", 0, 0.3269, 0.25], ["Sn", "4c", 0, 0.4565, 0.25], ["Sn", "4c", 0, 0.7497, 0.25]], "relaxed_in": "r²SCAN", "before_relaxation": {"source": "a guess, made by putting other elements into another crystal's structure, and relaxing or resizing it with learned potentials", "space_group": "Cmcm", "cell": {"a": 4.478, "b": 19.18, "c": 4.473}, "sites": [["Ca", "4c", 0, 0.1083, 0.25], ["Cu", "4c", 0, 0.3256, 0.25], ["Sn", "4c", 0, 0.4562, 0.25], ["Sn", "4c", 0, 0.7487, 0.25]]}}, "values": {"formation_energy_eV_per_atom": -0.398, "energy_above_hull_meV_per_atom": 19, "cohesive_energy_eV_per_atom": 3.52, "band_gap_eV": 0.0, "states_at_fermi_level_per_eV_per_atom": 0.27, "unenhanced_sommerfeld_coefficient_mJ_per_K2_per_mol_of_atoms": 0.63, "density_g_per_cm3": 5.91, "volume_Å3_per_atom": 23.96, "magnetic_order": "none", "formation_energy_with_spin_orbit_eV_per_atom": -0.398, "band_gap_with_spin_orbit_eV": 0.0, "states_at_fermi_level_with_spin_orbit_per_eV_per_atom": 0.27, "dimensions_of_bonding": 3, "is_polar": false, "nearest_neighbours_Å": {"Cu–Sn": 2.51, "Ca–Sn": 3.38}, "neighbours": {"Ca": "10 Sn (4 at 3.38, 4 at 3.54 and 2 at 3.69 Å) and 4 Cu at 3.39 Å", "Cu": "5 Sn (1 at 2.51, 2 at 2.67 and 2 at 2.69 Å) and 4 Ca at 3.39 Å", "Sn1": "1 Cu at 2.51 Å, 2 Sn at 2.78 Å and 6 Ca (4 at 3.38 and 2 at 3.69 Å)", "Sn2": "4 Cu (2 at 2.67 and 2 at 2.69 Å), 4 Sn at 3.15 Å and 4 Ca at 3.54 Å [distorted cuboctahedron]"}, "lowest_mixture_of_other_formulas": [{"formula": "CaCu2Sn2", "space_group": "C2/m", "share_of_atoms": 0.625, "formation_energy_eV_per_atom": -0.338, "structure_is_from": "the Materials Project"}, {"formula": "CaSn2", "space_group": "R-3m", "share_of_atoms": 0.375, "formation_energy_eV_per_atom": -0.548, "structure_is_by_analogy": true}], "energy_above_that_mixture_meV_per_atom": 19}, "notes_on_the_results": {"notes": ["The relaxed crystal is itself among the listed phases, one built by analogy with a form of SrCuSn₂.", "No moments survive from a start with parallel spins."]}, "run_times": {"relaxation_and_ground_state": ["The learned potential PET-MAD, first guess at the structure, which DFT may not use (8 atoms): 12 s on 4 vCPUs (AMD EPYC).", "r²SCAN single point, 4 runs (8 atoms): from 11 s (160 k-points, light settings) to 23 s (560 k-points) on 4 vCPUs (AMD EPYC), summing to 63 s.", "r²SCAN relaxation, 2 runs (8 atoms): 13 s (200 k-points, 6 steps) and 18 s (560 k-points, 5 steps) on 16 vCPUs (AMD EPYC).", "r²SCAN single point with band energies (8 atoms, 280 k-points, bands at 216 k-points): 12 s on 16 vCPUs (AMD EPYC).", "r²SCAN single point with density of states (8 atoms, 100 k-points, 800-point k-mesh for the density of states): 24 s on 4 vCPUs (AMD EPYC).", "r²SCAN+SOC single point with density of states (8 atoms, 100 k-points, 800-point k-mesh for the density of states): 30 s on 16 vCPUs (AMD EPYC).", "Together these used 26 vCPU-minutes."]}}